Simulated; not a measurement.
{"formula": "SnBi", "space_group": "Imm2", "property": "Mössbauer parameters", "of": {"nucleus": "119Sn"}, "method": {"name": "r²SCAN+rVV10", "program": "dft", "known_error": "In our tests its isomer shifts missed 27 measured ones by 0.12 mm/s on average, and its splittings were typically a quarter off, and too large for tin(II)."}, "notes": ["The parameters are for atoms at rest. Velocities are for the γ ray of 23.87 keV. The splitting has the sign of eQVzz, for the excited level's tabulated quadrupole moment Q of −132 mb (Stone, IAEA, INDC(NDS)-0833, 2021).", "The isomer shift is against CaSnO₃ or SnO₂, from the density at the nucleus by a straight line that is fitted to the measured shifts of 27 sites. How well it ranks similar crystals hasn't been tested.", "Spin–orbit coupling is left out, which can move the gradients at and beside Sn and Bi. In our tests it moved some heavy elements' by next to nothing, and Bi's in Bi₂Se₃ by over half."], "caution": "The crystal's structure or ground state is in some doubt; see the notes after the results.", "values": {"sites": {"Sn": {"isomer_shift_mm_per_s": 2.76, "quadrupole_splitting_mm_per_s": -0.04, "Vzz_1e21_V_per_m2": 0.48, "asymmetry": 0.59, "Vzz_axis": "along a"}}}, "structure": {"cell": {"a": 6.049, "b": 6.179, "c": 3.248}, "sites": [["Sn", "2a", 0, 0, 0], ["Bi", "2b", 0, 0.5, 0.2129]], "relaxed_in": "r²SCAN+rVV10", "starting_structure": "a calculated one from the Alexandria database"}, "ground_state": {"method": "r²SCAN+rVV10", "program": "dft", "energy_above_hull_meV_per_atom": 93, "magnetic_order": "none"}, "notes_on_the_results": {"notes": ["At Sn, a coarser mesh of k-points changes the quadrupole splitting by 0.01 mm/s.", "By Löwdin's projections, Sn's valence shell holds 1.68 s and 2.35 p electrons, of which the p orbital along the axis of Vzz holds 0.77 electrons, and the two across it 0.79 each on average. These counts move charge from anions to cations, so they compare only between sites with like neighbours, and to about 0.03 electron. In our tests an imbalance of under 0.2 electron followed the gradient poorly. In a few test crystals an s electron was worth about +3.6 mm/s of shift, and a p electron −0.4.", "The remaining notes are on the crystal's structure and ground state.", "Another structure of this formula, one built by analogy in space group Fm-3m, lies 25 meV per atom below the crystal."]}, "run_times": {"this_property": ["r²SCAN+rVV10 single point with electric field gradients, 2 runs (2 atoms): 14 s (7,776 k-points) and 25 s (20,577 k-points) on 16 vCPUs (Intel Xeon).", "r²SCAN+rVV10 single point (2 atoms, 3,993 k-points): 52 s on 4 vCPUs (Intel Xeon).", "Together these used 14 vCPU-minutes."]}}